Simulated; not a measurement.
{"what": "Modifying a surface, as before an etch: added HF, on bare monoclinic ZrO₂(-111)", "coverage": "1 HF molecule in the cell, which is 0.8 per nm², or 1/3 for each (1×1) cell of the unreconstructed face", "series": "The coverage changes, through 1, 2, 4, 7, 9 and 14 in the cell.", "method": "Plane-wave PAW DFT in our DFT code, with a smooth cutoff centred on 570 eV, a Γ-centred 2×2 mesh, a dipole correction, and Gaussian smearing of 0.02 eV, extrapolated to zero. Slabs and gases were relaxed in r²SCAN+rVV10. RPBE, rev-vdW-DF2 and HSE06 are single points on the r²SCAN+rVV10 structures and lattice, and of those only rev-vdW-DF2 has dispersion. The cell keeps the untreated lattice, so a modified layer can be strained. Energies have no zero-point, thermal or spin–orbit terms, and none is a barrier. Each slab's energy had a search for lower electronic states, spin-polarised ones included (a lighter one in HSE06). Each gas is the lowest of a few shapes, in each functional's own lowest spin, which needn't be the measured ground state.", "starting_surface": "Zr₃₆O₇₂, over 133.1 Å². The slab was cut from the bulk crystal, with 3 trilayers, of which the lowest is held. Its back is bare and relaxed.", "search": "Basin hopping with short anneals, on the learned potentials PET-MAD-XS and PET-MAD-S (1.6), which have no spin, tried 4,800 structures, with the added atoms on the surface, in its bonds and beneath it. The lowest structures on like materials and with other added elements were also tried here, first on a learned potential. The surface's own atoms could move, but none was added or lost. A structure didn't count if a molecule had come off (but for a hydride that hydrogen bonds hold), if two like added atoms had bonded, if one lay among the held atoms, or if it stood over 6 Å above the starting top. DFT calculated 17 of them and relaxed 11, with PET-MAD-S choosing the optimiser's steps. The lowest in this cell needn't be the real surface's form, nor one that it can reach.", "known_errors": "This surface's values haven't been checked against measurements. On elemental metals, r²SCAN+rVV10 overbound 14 measured adatoms by a mean 12% of their bonds (0.41 eV), and RPBE erred by 5%. Against nine measured enthalpies of reactions among main-group gases, the bare electronic energies were off by a mean 2% (0.16 eV) in r²SCAN+rVV10, 8% in RPBE, 5% in rev-vdW-DF2 and 2% in HSE06. Against four of tungsten's fluorides, which also lack spin–orbit coupling, r²SCAN+rVV10 overbound by a mean 7% (0.9 eV). Removal energies haven't been checked against measurements, and aren't etch rates. They can jump by several eV between coverages, with how well the hole heals. Of about 1,600 whose remaining atoms another calculation also reached, a fifth were over 10% lower with the rest in its lowest known form. RPBE's removal energies can be far below the others'. In one test each on Si, TiN and HfO₂, relaxing the slabs in RPBE at its own volume raised them by 1, 5 and 19% (up to 0.65 eV), which closed under a fifth of that difference. A second search, twice as hard and from another seed, ended over 0.05 eV a cell above or below the first in 3 of 78 plain overlayers, and in 33 of 76 rebuilt layers. Those 33 differed by a median 3% of the mean reaction energy (0.04 eV), and four by over 10%. On the same structures and one k-point, VASP differed from our DFT code by a mean 0.7% in both 173 reaction energies (0.01 eV) and 100 removal energies (0.03 eV).", "lowest_structure_in_r²SCAN+rVV10": "The added atoms lie on the surface, and break none of its back bonds. Still whole: 0 of the 1 HF.", "reaction_energies_eV (negative is downhill)": [{"reaction": "HF(g) → HF(surface, split or whole)", "mean_from_the_starting_surface": {"r²SCAN+rVV10": -2.18, "RPBE": -1.34, "rev-vdW-DF2": -1.9, "HSE06": -1.78}, "methods_on_its_sign": "they agree"}], "the_modified_layer": {"about": "All in r²SCAN+rVV10, as means over each group. For the surface's own atoms, two numbers are the values before and after the modification. Bonds are judged by distance. A back bond joins two of the starting surface's atoms, other than H and terminal groups, and counts as broken once it's 25% longer or another atom has gone into it. ICOHP (more negative for a stronger covalent bond, and not a bond energy) and the bond order ICOBI come from our DFT code's own, still provisional projection, and compare only between bonds of the same elements. Bader's charges are left out where their basins are in doubt. Löwdin's depend on the projection, and show only trends.", "added_atoms": [{"atoms": "1 F, bonded to 1 Zr", "height_over_those_Å": 1.54, "Bader_charge_e": -0.78, "Löwdin_charge_e": -0.51, "F–Zr": {"length_Å": 2.06, "ICOHP_eV": -4.51, "ICOBI": 0.52}}, {"atoms": "1 H, bonded to 1 O", "height_over_those_Å": 0.59, "Bader_charge_e": 0.58, "Löwdin_charge_e": 0.41, "H–O": {"length_Å": 0.963, "ICOHP_eV": -9.32, "ICOBI": 0.8}}], "lowest_and_highest_added_atom_over_the_starting_top_Å": [0.23, 0.71], "mean_distance_to_the_nearest_like_added_atom_Å": {"F": 11.97, "H": 11.97}, "the_surface's_atoms": [{"atoms": "1 O, bonded to 1 H of the added atoms", "rise_Å": 0.13, "Bader_charge_e": [-1.21, -1.27], "change_of_Löwdin_charge_e": -0.09, "back_bonds_an_atom": {"before": 2.0, "kept": 2.0}, "kept_back_bonds": {"to": "Zr", "length_Å": [1.979, 2.205], "ICOHP_eV": [-6.47, -3.7], "ICOBI": [0.952, 0.48]}}, {"atoms": "1 Zr, bonded to 1 F of the added atoms", "rise_Å": 0.11, "Bader_charge_e": [2.65, 2.7], "change_of_Löwdin_charge_e": 0.05, "back_bonds_an_atom": {"before": 6.0, "kept": 6.0}, "kept_back_bonds": {"to": "O", "length_Å": [2.115, 2.18], "ICOHP_eV": [-4.45, -3.83], "ICOBI": [0.597, 0.505]}}], "broken_back_bonds_in_the_cell": 0}, "levels_eV": {"about": "The edges are the highest filled and lowest empty levels on the mesh, from the vacuum over the top face. The whole slab's are often states of its untreated back. They are a thin slab's, which may be surface states, and aren't the bulk's ionisation energy or electron affinity.", "edges": {"r²SCAN+rVV10": {"before": {"whole_slab": [-6.85, -2.73]}, "after": {"whole_slab": [-6.76, -2.65]}}, "HSE06": {"before": {"whole_slab": [-7.54, -2.34]}, "after": {"whole_slab": [-7.45, -2.26]}}}, "rise_of_the_vacuum_level_over_the_held_atoms'_potential": {"r²SCAN+rVV10": -0.09, "RPBE": -0.07, "rev-vdW-DF2": -0.09, "HSE06": -0.09}}, "other_structures": {"others_that_r²SCAN+rVV10_relaxed_to_within_0.01_to_0.2_eV_a_cell": 7, "some_with_other_sites_or_bonds (which needn't be the next lowest)": [{"r²SCAN+rVV10_energy_above_this_one_eV_a_cell": 0.03, "added_atoms": "1 F bonded to 2 Zr; 1 H bonded to 1 O. Broken bonds of the surface's own: 1. New ones: 1."}, {"r²SCAN+rVV10_energy_above_this_one_eV_a_cell": 0.07, "added_atoms": "1 F bonded to 2 Zr; 1 H bonded to 1 O. Broken bonds of the surface's own: 2. New ones: 2."}]}, "structure": {"about": "Relaxed in r²SCAN+rVV10, in Cartesian Å, and without its 63 deepest atoms.", "cell": [[11.97, 0.0, 0.0], [-4.981, 11.115, 0.0], [0.0, 0.0, 28.0]], "added": ["H 6.47 5.66 11.52", "F 2.50 7.14 11.03"], "others": ["O 6.70 6.39 10.93", "O 0.97 10.01 10.81", "O 0.36 2.70 10.80", "O 3.33 1.76 10.35", "O -2.35 5.46 10.33", "O 4.03 9.20 10.31", "O 9.59 1.70 10.25", "O -1.74 9.08 10.23", "O 4.12 5.31 10.19", "O 0.13 5.34 9.98", "O 5.81 1.55 9.94", "Zr -1.15 3.59 9.91", "O 6.45 8.91 9.89", "Zr -0.50 10.99 9.88", "Zr 5.02 7.29 9.88", "O 6.62 3.91 9.74", "O 0.24 0.18 9.65", "Zr 4.55 3.32 9.65", "Zr 5.21 10.73 9.63", "Zr -1.13 7.06 9.59", "Zr 2.06 5.85 9.49", "Zr 2.10 9.23 9.41", "Zr 1.46 1.87 9.37", "Zr 7.71 2.07 9.37", "Zr -3.62 9.48 9.36", "Zr 7.85 5.50 9.25", "O 0.79 7.66 9.16", "O 2.48 3.81 8.90", "O 8.13 0.06 8.87", "O -3.19 7.47 8.85", "O -2.38 11.07 8.66", "O 8.92 3.68 8.63", "O 3.34 7.34 8.60", "O 6.10 6.52 8.35", "O -0.23 2.87 8.31", "O 0.48 10.35 8.29", "O 4.58 2.96 7.67", "O 5.25 10.36 7.66", "O -1.18 6.54 7.64", "O 7.30 1.99 7.30", "O 1.65 5.69 7.30", "O -4.00 9.40 7.28", "O 1.78 1.91 7.10", "O 8.09 5.59 7.07", "O 2.46 9.31 7.06"]}, "run_times": ["r²SCAN+rVV10 relaxation of the starting surface in our DFT code, with other functionals' single points (108 atoms): 527 s on 16 vCPUs (AMD EPYC).", "r²SCAN+rVV10 relaxations of a gas in our DFT code, with other functionals' single points (2 atoms): 1,851 s on 8 vCPUs (AMD EPYC).", "relaxations with the treatment undone, on the learned potential PET-MAD-S (1.6): 48 s on 16 vCPUs (AMD EPYC 9755).", "HSE06 single points in our DFT code, from r²SCAN+rVV10's states (108 atoms): 49 s on one H200.", "basin hopping on the learned potentials PET-MAD-XS and PET-MAD-S (1.6), 2 runs (110 atoms): 745 to 852 s each on 16 vCPUs (AMD EPYC, Intel Xeon).", "r²SCAN+rVV10 relaxations of a coverage's candidates in our DFT code, with other functionals' single points, 2 runs (110 atoms): 1,205 to 1,537 s each on 16 vCPUs (AMD EPYC, AMD EPYC 9755).", "relaxations with a learned potential, and not DFT, 2 runs (110 atoms): 1 s each on one shared H100.", "a look for atoms to remove, on the learned potential PET-MAD-S (1.6): 1 s on 16 vCPUs (AMD EPYC).", "HSE06 single points in our DFT code, from r²SCAN+rVV10's states (110 atoms): 48 s on one H100."]}